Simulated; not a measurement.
{"formula": "CaLa2Pd4Al3", "space_group": "P-4m2", "property": "relaxed structure and formation energy", "method": {"name": "r²SCAN", "program": "dft", "known_error": "On alloys and other crystals with few anions or none in our tests, it missed measured formation enthalpies by 0.05 eV per atom and volumes by 1.5% on average. Its competing phases and elements may have used any of our builds. Put on one zero, their energies agreed within 0.13 meV per atom in nine of ten, but about one magnetic run in fifty ended in another state."}, "notes": ["A learned potential took the relaxation's first steps, and DFT finished it. No distortion of lower symmetry was looked for, except any that an order of spins or orbitals brings, so the crystal may be unstable against one.", "The hull is built from a list of measured and predicted phases of these elements, in the same method. Most of those were relaxed by a learned potential and then loosely by DFT, which in a few left the potential's cell as it was.", "In our tests the cohesive energies of 22 transition metals missed by 0.4 eV per atom on average, and a compound carries its elements' errors in proportion.", "The states at the Fermi level are averaged over about 0.1 eV.", "A label such as Pd1 counts that element's sites, in the structure's order.", "Our list of phases has no other structure of this formula, so none was compared."], "structure": {"cell": {"a": 4.445, "c": 10.766}, "sites": [["Ca", "1a", 0, 0, 0], ["La", "2g", 0, 0.5, 0.2709], ["Pd", "1c", 0.5, 0.5, 0.5], ["Pd", "1d", 0, 0, 0.5], ["Pd", "2g", 0, 0.5, 0.8462], ["Al", "1b", 0.5, 0.5, 0], ["Al", "2g", 0, 0.5, 0.6117]], "relaxed_in": "r²SCAN", "before_relaxation": {"source": "a calculated one from the Alexandria database", "space_group": "P-4m2", "cell": {"a": 4.428, "c": 10.958}, "sites": [["Ca", "1a", 0, 0, 0], ["La", "2g", 0, 0.5, 0.2695], ["Pd", "1c", 0.5, 0.5, 0.5], ["Pd", "1d", 0, 0, 0.5], ["Pd", "2g", 0, 0.5, 0.8445], ["Al", "1b", 0.5, 0.5, 0], ["Al", "2g", 0, 0.5, 0.6136]]}}, "values": {"formation_energy_eV_per_atom": -0.783, "energy_above_hull_meV_per_atom": 77, "cohesive_energy_eV_per_atom": 4.49, "band_gap_eV": 0.0, "states_at_fermi_level_per_eV_per_atom": 0.73, "unenhanced_sommerfeld_coefficient_mJ_per_K2_per_mol_of_atoms": 1.72, "density_g_per_cm3": 6.44, "volume_Å3_per_atom": 21.28, "magnetic_order": "none", "dimensions_of_bonding": 3, "is_polar": false, "nearest_neighbours_Å": {"Pd–Al": 2.52, "Ca–Pd": 2.77, "La–Pd": 3.32}, "neighbours": {"Ca": "4 Pd at 2.77 Å, 4 Al at 3.14 Å and 4 La at 3.67 Å [distorted cuboctahedron]", "La": "8 Pd (4 at 3.32 and 4 at 3.39 Å), 7 Al (4 at 3.39 and 3 at 3.67 Å) and 2 Ca at 3.67 Å", "Pd1 and Pd2": "4 Al at 2.53 Å, 4 Pd at 3.14 Å and 4 La at 3.32 Å", "Pd3": "3 Al (1 at 2.52 and 2 at 2.77 Å), 2 Ca at 2.77 Å and 4 La at 3.39 Å", "Al1": "4 Pd at 2.77 Å, 4 Ca at 3.14 Å and 4 La at 3.67 Å [distorted cuboctahedron]", "Al2": "5 Pd (1 at 2.52 and 4 at 2.53 Å) and 4 La at 3.39 Å"}, "shortest_distances_of_other_pairs_Å": {"Al–Al": 3.96}, "lowest_mixture_of_other_formulas": [{"formula": "La3Pd4Al4", "space_group": "Immm", "share_of_atoms": 0.55, "formation_energy_eV_per_atom": -0.875, "structure_is_from": "Alexandria"}, {"formula": "Ca2Pd2Al", "space_group": "C2/c", "share_of_atoms": 0.25, "formation_energy_eV_per_atom": -0.787, "structure_is_from": "the Materials Project"}, {"formula": "LaPd2Al", "space_group": "Pnma", "share_of_atoms": 0.2, "formation_energy_eV_per_atom": -0.905, "structure_is_by_analogy": true}], "energy_above_that_mixture_meV_per_atom": 77}, "notes_on_the_results": {"notes": ["The formation energy is relative to fcc Ca, double hcp La, fcc Pd (ferromagnetic in r²SCAN, unlike the real metal; the moments lower that metal by about 10 meV per Pd atom) and fcc Al.", "No lower state came from starting with parallel or opposed spins."]}, "run_times": {"relaxation_and_ground_state": ["The learned potential PET-MAD, first guess at the structure, which DFT may not use (10 atoms): 11 s on 4 vCPUs (AMD EPYC).", "r²SCAN single point, 14 runs: from 13 s (10 atoms, 144 k-points, light settings) to 74 s (20 atoms, 72 k-points, spin-polarised, light settings) on 4 vCPUs (Intel Xeon), summing to 8.3 min.", "r²SCAN single point, 2 runs (20 atoms, 72 k-points, spin-polarised, light settings): 14 to 20 s each on 16 vCPUs (AMD EPYC).", "r²SCAN relaxation (10 atoms, 196 k-points, 5 steps): 7 s on 16 vCPUs (AMD EPYC).", "r²SCAN single point with band energies (10 atoms, 200 k-points, bands at 121 k-points): 19 s on 16 vCPUs (Intel Xeon).", "Together these used 50 vCPU-minutes."]}}